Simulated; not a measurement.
{"formula": "MoSbO5", "space_group": "P2_1/c", "property": "relaxed structure and formation energy", "method": {"name": "r²SCAN+U (U = 2.7 eV on Mo)", "program": "dft", "known_error": "On oxides and halides with a U in our tests, it missed measured formation enthalpies by 0.03 eV per atom and volumes by 1% on average. Its competing phases and elements may have used any of our builds. Put on one zero, their energies agreed within 0.13 meV per atom in nine of ten, but about one magnetic run in fifty ended in another state."}, "notes": ["The values with spin–orbit coupling rest on a further run, with no atom moved and the spins started along c. All the others leave it out.", "The hull is built from a list of measured and predicted phases of these elements, in the same method. Most of those were relaxed by a learned potential and then loosely by DFT, which in a few left the potential's cell as it was.", "The energies of the metals with a U, and of O₂, F₂ and Cl₂, each have a shift that is fitted to measured formation enthalpies.", "A label such as O1 counts that element's sites, in the structure's order.", "The formation energy is relative to Mo's fitted energy, rhombohedral Sb and O₂'s fitted energy.", "Our list of phases has no other structure of this formula, so none was compared.", "Its gap is called direct or indirect in the zone of the magnetic cell, which is twice as large as the crystal's primitive cell and folds its bands.", "The gap in r²SCAN+U may be too narrow, but a U on Mo or W can also open a gap in a crystal that is really a metal.", "r²SCAN+U can choose the wrong magnetic order, or give one to a crystal that really has none.", "A U can give moments to a compound with one d electron that really has none, as it does the metal SrVO₃, and VO₂, whose ions really pair."], "caution": "Some of these results are doubtful; see the notes after them.", "structure": {"cell": {"a": 5.192, "b": 9.807, "c": 7.261, "beta": 108.63}, "sites": [["Mo", "4e", 0.0089, 0.0061, 0.2707], ["Sb", "4e", 0.425, 0.2436, 0.1174], ["O", "4e", 0.1359, 0.1055, 0.0908], ["O", "4e", 0.1648, 0.1015, 0.5116], ["O", "4e", 0.252, 0.6352, 0.8321], ["O", "4e", 0.3173, 0.5927, 0.2866], ["O", "4e", 0.3927, 0.1913, 0.8577]], "relaxed_in": "r²SCAN+U (U = 2.7 eV on Mo)", "before_relaxation": {"source": "a calculated one from the Alexandria database", "space_group": "P2_1/c", "cell": {"a": 5.269, "b": 9.926, "c": 7.338, "beta": 108.69}, "sites": [["Mo", "4e", 0.0022, 0.0013, 0.2682], ["Sb", "4e", 0.4172, 0.2438, 0.115], ["O", "4e", 0.1355, 0.1027, 0.0869], ["O", "4e", 0.16, 0.1005, 0.5123], ["O", "4e", 0.2635, 0.633, 0.8345], ["O", "4e", 0.315, 0.5976, 0.289], ["O", "4e", 0.3751, 0.1887, 0.853]]}}, "values": {"formation_energy_eV_per_atom": -1.682, "energy_above_hull_meV_per_atom": 89, "band_gap_eV": 2.12, "gap_is_direct": false, "least_direct_gap_eV": 2.19, "density_g_per_cm3": 5.64, "volume_Å3_per_atom": 12.51, "magnetic_order": "antiferromagnetic", "kind_of_order_is_decided_in_this_method": true, "net_moment_μB_per_formula_unit": 0.0, "formation_energy_with_spin_orbit_eV_per_atom": -1.675, "band_gap_with_spin_orbit_eV": 2.11, "dimensions_of_bonding": 3, "is_polar": false, "nearest_neighbours_Å": {"Mo–O": 1.82, "Sb–O": 1.91}, "neighbours": {"Mo": "7 O (4 at 1.82 to 1.92, 1 at 2.31 and 2 at 2.72 to 2.78 Å)", "Sb": "6 O at 1.91 to 2.01 Å [SbO₆ octahedron, angles 82 to 100°]", "O1": "2 Mo at 1.91 and 2.72 Å and 1 Sb at 1.98 Å", "O2": "2 Mo at 1.92 and 2.31 Å and 1 Sb at 2.01 Å", "O3 and O4": "1 Mo at 1.82 to 1.83 Å and 1 Sb at 1.97 to 1.99 Å (Mo–O–Sb 155 to 166°)", "O5": "2 Sb at 1.91 and 1.92 Å (144° apart)"}, "shortest_distances_of_other_pairs_Å": {"Mo–Mo": 3.36, "Mo–Sb": 3.59, "Sb–Sb": 3.63}, "lowest_mixture_of_other_formulas": [{"formula": "MoO3", "space_group": "P2_1/c", "share_of_atoms": 0.571, "formation_energy_eV_per_atom": -1.901, "structure_is_from": "the Materials Project"}, {"formula": "SbO2", "space_group": "C2/c", "share_of_atoms": 0.429, "formation_energy_eV_per_atom": -1.597, "structure_is_from": "the Materials Project"}], "energy_above_that_mixture_meV_per_atom": 89}, "notes_on_the_results": {"notes": ["DFT reaches this structure both by itself and after a learned potential has taken the relaxation's first steps. No distortion of lower symmetry was looked for, except any that an order of spins or orbitals brings, so the crystal may be unstable against one.", "Through its 7 O, Mo shares edges with 2 Mo and 2 Sb, and corners with 4 Sb. Through its 6 O, Sb shares edges with 2 Mo, and corners with 4 Mo and 2 Sb (Sb–O–Sb 144°).", "The MoO₃ in the mixture lies 29 meV per atom below a measured form, which is in space group Pnma (COD 9014987).", "Occupations of the d shells' natural orbitals, out of 1 for each spin, with U = 2.7 eV on Mo: Mo, majority 0.96, 0.40, 0.38, 0.35, 0.33 and minority 0.37, 0.33, 0.32, 0.30, 0.16.", "The electrons with a U may settle in several states, and this is the lowest that a search found in this cell.", "A U works against bonds between atoms of Mo or W, and favours moments in their place. In our tests the U stretched the Mo–Mo pairs of four halides 0.6 to 0.7 Å beyond their measured lengths, which r²SCAN alone missed by 0.2 to 0.3. It stretched two other crystals' by 0.2, and left several as they were. In this crystal, atoms of Mo or W have moments, and their polyhedra share edges or faces. Not all such neighbours really bond. But if these do, their moments, their couplings and the gap may be false, and a form with shorter bonds may be more stable. An oxide may also seem much more stable than it is: of 36 with such moments, the U lowered the energy above the hull in 28, and by over 100 meV per atom in 11."]}, "run_times": {"relaxation_and_ground_state": ["The learned potential PET-MAD, first guess at the structure, which DFT may not use (28 atoms): 17 s on 4 vCPUs (AMD EPYC).", "r²SCAN+U single point, 20 runs (spin-polarised): from 9 s (28 atoms, 20 k-points, light settings) to 64 s (56 atoms, 60 k-points) on 16 vCPUs (AMD EPYC), summing to 6.4 min.", "r²SCAN+U single point, 7 runs (28 atoms, light settings): from 12 s (20 k-points) to 35 s (20 k-points, spin-polarised) on 4 vCPUs (AMD EPYC), summing to 3.0 min.", "r²SCAN+U search for the lowest filling of the orbitals, 2 runs (28 atoms, spin-polarised, light settings): 2.5 min (8 k-points) and 6.7 min (6 k-points) on 4 vCPUs (AMD EPYC).", "r²SCAN+U search for the lowest filling of the orbitals (56 atoms, 4 k-points, spin-polarised, light settings): 10 s on 16 vCPUs (AMD EPYC).", "r²SCAN+U relaxation, 2 runs (28 atoms, spin-polarised): 19 s (20 k-points, 6 steps) and 53 s (63 k-points, 11 steps) on 16 vCPUs (AMD EPYC).", "r²SCAN+U single point with band energies, 4 runs (56 atoms, spin-polarised): from 54 s (12 k-points, bands at 16 k-points) to 2.1 min (60 k-points, bands at 52 k-points) on 16 vCPUs, summing to 6.4 min.", "r²SCAN+U+SOC single point with band energies (56 atoms, 12 k-points, bands at 16 k-points): 2.5 min on 16 vCPUs (AMD EPYC).", "Together these used 5.3 vCPU-hours."]}}